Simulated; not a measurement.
{"formula": "Zn2AuTe3", "space_group": "Cc", "property": "Bader charges", "method": {"name": "r²SCAN+rVV10, with Bader's analysis of the density", "program": "our DFT code", "known_error": "In our tests on over 100 crystals, our DFT code's and VASP's mean charges of an element differed by 0.01 e in the median, and by about 0.3 e at most, in perchlorates, where our DFT code's match a calculation with all the electrons."}, "notes": ["Sites are numbered by element in the order of the structure's list, and are given only where an element's atoms differ by 0.05 e or more.", "A Bader charge is not an oxidation state: in a salt it's usually smaller, and in an alloy it also counts how the atoms share the space.", "Our own script averages the atoms' charges, and gives any maximum of the density on a bond between two like atoms of a non-metal or metalloid to those atoms.", "Electrons between the atoms, as in an electride, count as an atom's unless the density has a maximum there.", "The values leave out spin–orbit coupling."], "structure": {"cell": {"a": 7.51, "b": 13.023, "c": 7.396, "beta": 109.15}, "sites": [["Zn", "4a", 0, 0.0828, 0], ["Zn", "4a", 0.0014, 0.248, 0.5008], ["Au", "4a", 0.4974, 0.0817, 0.5021], ["Te", "4a", 0.3693, 0.0877, 0.1187], ["Te", "4a", 0.371, 0.2538, 0.6244], ["Te", "4a", 0.3795, 0.4175, 0.1252]], "relaxed_in": "r²SCAN+rVV10", "starting_structure": "a calculated one from the Alexandria database"}, "values": {"mean_charges_e": {"Zn": 0.55, "Au": -0.24, "Te": -0.29}, "charges_of_unlike_sites_e": {"Te1": -0.13, "Te2": -0.36, "Te3": -0.37}, "mean_basin_volumes_Å3": {"Zn": 16.9, "Au": 28.1, "Te": 36.3}}, "ground_state": {"method": "r²SCAN+rVV10", "program": "our DFT code", "energy_above_hull_meV_per_atom": 99, "magnetic_order": "none"}, "run_times": {"this_property": ["Our DFT code, r²SCAN+rVV10 single point with Bader charges (12 atoms, 288 k-points): 43 s on 16 vCPUs (AMD EPYC)."]}}